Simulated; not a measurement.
{"formula": "Ag5AuF4", "space_group": "Cm", "property": "Raman spectrum", "method": {"name": "harmonic modes at Γ, from force constants, Born charges and Raman tensors by perturbation theory in r²SCAN, with Placzek's formula for a powder's areas at 532 nm and 300 K, off resonance", "program": "The DFT code, with our own scripts for the modes, their symmetries and their areas", "known_error": "In our tests on 40 insulators, half of 110 measured Raman lines were met within 1.4%, and nine in ten within 7%; the line of largest area was the one that is measured strongest in 8 of 10 crystals (whose spectra we took from memory), and no efficiency was set against a measured one."}, "notes": ["Strongest means of largest area. Widths aren't calculated, and a narrow line may stand taller.", "Only a few kinds of bond are examined in naming a mode's motion, so it may also stretch others.", "Stability away from Γ wasn't calculated.", "The values leave out spin–orbit coupling.", "The remaining notes are on the crystal's structure and ground state.", "r²SCAN puts Cu's and Ag's filled d levels too high, so such a compound's gap is typically 1 to 2 eV too narrow, and can close."], "caution": "Some of these results are doubtful; see the notes after them.", "structure": {"cell": {"a": 6.188, "b": 10.458, "c": 5.45, "beta": 113.61}, "sites": [["Ag", "2a", 0, 0, 0], ["Ag", "4b", 0.0274, 0.1349, 0.4536], ["Ag", "4b", 0.1131, 0.3658, 0.9967], ["Au", "2a", 0.6495, 0, 0.4417], ["F", "4b", 0.2151, 0.1606, 0.9241], ["F", "4b", 0.4183, 0.1554, 0.5295]], "relaxed_in": "r²SCAN", "starting_structure": "a calculated one from the Alexandria database"}, "values": {"lines_allowed_by_symmetry": 27, "strongest_line_cm-1": 82, "strongest_line_percent_of_area": 29, "strongest_line_efficiency_1e-9_per_cm_per_sr": 4100, "total_efficiency_1e-9_per_cm_per_sr": 14000, "lines": [{"frequency_cm-1": 20, "symmetry": "A″", "area_percent_of_strongest": null, "kinetic_energy_and_motion": "Ag 90%"}, {"frequency_cm-1": 49, "symmetry": "A′", "area_percent_of_strongest": null, "kinetic_energy_and_motion": "Ag 76%, Au 20%"}, {"frequency_cm-1": 70, "symmetry": "A′", "area_percent_of_strongest": 22, "kinetic_energy_and_motion": "Ag 63%, Au 31%"}, {"frequency_cm-1": 75, "symmetry": "A″", "area_percent_of_strongest": "<1", "kinetic_energy_and_motion": "Ag 68%, Au 27%"}, {"frequency_cm-1": 82, "symmetry": "A′", "area_percent_of_strongest": 100, "kinetic_energy_and_motion": "Ag 62%, Au 33%"}, {"frequency_cm-1": 87, "symmetry": "A″", "area_percent_of_strongest": "<1", "kinetic_energy_and_motion": "Ag 91%"}, {"frequency_cm-1": 99, "symmetry": "A″", "area_percent_of_strongest": 1, "kinetic_energy_and_motion": "Ag 67%, Au 22%"}, {"frequency_cm-1": 108, "symmetry": "A′", "area_percent_of_strongest": 33, "kinetic_energy_and_motion": "Ag 88%"}, {"frequency_cm-1": 114, "symmetry": "A″", "area_percent_of_strongest": "<1", "kinetic_energy_and_motion": "Ag 86%"}, {"frequency_cm-1": 116, "symmetry": "A′", "area_percent_of_strongest": 57, "kinetic_energy_and_motion": "Ag 82%"}, {"frequency_cm-1": 124, "symmetry": "A′", "area_percent_of_strongest": 15, "kinetic_energy_and_motion": "Ag 64%, F 19%, Au 18%"}, {"frequency_cm-1": 126, "symmetry": "A″", "area_percent_of_strongest": 1, "kinetic_energy_and_motion": "Ag 85%"}, {"frequency_cm-1": 156, "symmetry": "A″", "area_percent_of_strongest": "<1", "kinetic_energy_and_motion": "Ag 83%"}, {"frequency_cm-1": 156, "symmetry": "A′", "area_percent_of_strongest": "<1", "kinetic_energy_and_motion": "Ag 72%, Au 16%"}, {"frequency_cm-1": 182, "symmetry": "A″", "area_percent_of_strongest": 2, "kinetic_energy_and_motion": "F 92%; stretches Ag–F"}, {"frequency_cm-1": 185, "symmetry": "A″", "area_percent_of_strongest": 4, "kinetic_energy_and_motion": "F 83%; stretches Ag–F"}, {"frequency_cm-1": 191, "symmetry": "A′", "area_percent_of_strongest": 50, "kinetic_energy_and_motion": "Ag 66%, F 29%"}, {"frequency_cm-1": 199, "symmetry": "A′", "area_percent_of_strongest": 6, "kinetic_energy_and_motion": "F 63%, Ag 29%; stretches Ag–F"}, {"frequency_cm-1": 220, "symmetry": "A″", "area_percent_of_strongest": "<1", "kinetic_energy_and_motion": "F 92%; stretches Ag–F"}, {"frequency_cm-1": 222, "symmetry": "A′", "area_percent_of_strongest": 2, "kinetic_energy_and_motion": "F 74%, Ag 24%; stretches Ag–F"}, {"frequency_cm-1": 239, "symmetry": "A′", "area_percent_of_strongest": 19, "kinetic_energy_and_motion": "F 82%, Ag 16%; stretches Ag–F"}, {"frequency_cm-1": 249, "symmetry": "A′", "area_percent_of_strongest": 11, "kinetic_energy_and_motion": "F 91%; stretches Ag–F"}, {"frequency_cm-1": 255, "symmetry": "A″", "area_percent_of_strongest": 5, "kinetic_energy_and_motion": "F 88%; stretches Ag–F"}, {"frequency_cm-1": 273, "symmetry": "A″", "area_percent_of_strongest": 4, "kinetic_energy_and_motion": "F 88%; stretches Ag–F"}, {"frequency_cm-1": 277, "symmetry": "A′", "area_percent_of_strongest": 7, "kinetic_energy_and_motion": "F 91%; stretches Ag–F"}, {"frequency_cm-1": 285, "symmetry": "A″", "area_percent_of_strongest": 4, "kinetic_energy_and_motion": "F 87%; stretches Ag–F"}, {"frequency_cm-1": 294, "symmetry": "A′", "area_percent_of_strongest": 4, "kinetic_energy_and_motion": "F 90%; stretches Ag–F"}], "optical_modes_by_where_symmetry_allows_them": {"Raman and infrared": "14A′ + 13A″"}, "mean_electronic_permittivity": 5.94}, "ground_state": {"method": "r²SCAN", "program": "dft", "energy_above_hull_meV_per_atom": 36, "magnetic_order": "none"}, "notes_on_the_results": {"notes": ["Its lines under 50 cm⁻¹ aren't counted among the strongest, in the shares or in the efficiencies. They lie close to the laser's own line, and their areas go nearly as the inverse square of an unsure frequency. As calculated, and in percent of the strongest line above 50 cm⁻¹, those areas are 2 at 20 and 9 at 49 cm⁻¹.", "In the vibration at 82 cm⁻¹, with the largest move of an atom taken as 0.1 Å, the first-order changes of length include −0.01 to +0.02 Å for Ag–F (2.28 to 2.38 Å long, and changing most at 2.37) and −0.11 to +0.03 Å for Ag–Au (2.71 to 2.95 Å long, and changing most at 2.95).", "For the three strongest lines above 50 cm⁻¹, the sites with at least 15% of the kinetic energy are: Ag1 (42%) and Au (33%) in the A′ line at 82 cm⁻¹; Ag2 (40%) and Ag1 (30%) in the A′ line at 116 cm⁻¹; Ag3 (34%), Ag2 (23%) and F1 (17%) in the A′ line at 191 cm⁻¹. An element's sites are numbered in the structure's order.", "With a least direct gap of only 1.21 eV in r²SCAN, the Raman strengths are rough, and in our test a gap of 1.2 eV gave ZnO the wrong strongest line. They grow fast as a gap narrows, so any error in the gap shows in them, and a laser of 2.33 eV that is near the real gap, or above it, gives other strengths, by resonance.", "Polar modes are given at their transverse frequencies, with only the Raman area that is scattered within about 15 cm⁻¹ of those. Their longitudinal and oblique waves scatter at other frequencies, up to 344 cm⁻¹, and are left out of the lines, the total and the shares."]}, "run_times": {"this_property": ["r²SCAN DFPT Γ-point phonons, permittivity and Born charges with their ground state (10 atoms, 150 k-points, further k-points of its own for the field's response): 3.3 min on 16 vCPUs (Intel Xeon).", "r²SCAN DFPT Raman tensors and χ⁽²⁾ with their ground state (10 atoms, 80 k-points, 392-point k-mesh for the density and further k-points of its own for the field's response): 13 min on 16 vCPUs (Intel Xeon).", "Together these used 4.4 vCPU-hours."]}}